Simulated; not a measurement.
{"material": "amorphous Sr₀.₆Hf₀.₄O₁.₄ on 4H-SiC", "family": "amorphous insulators on GaN and silicon carbide", "design": {"channel": "4H-SiC", "host": "Sr", "guest": "Hf", "share": 0.4, "nitrogen": 0}, "what": "one periodic stack of amorphous Sr₀.₆Hf₀.₄O₁.₄ and 4H-SiC(0001), with two interfaces", "formula": "Hf16Sr24C120H24O68Si120", "method": "Quenched from the melt with the learned potential PET-MAD, and partly relaxed in r²SCAN with the channel's inner planes held. The barriers use this stack's line-up, HSE06 edges for the channel, and dielectric-dependent PBE0 edges for the vibrating glass. The channel is two mirrored halves, whose backs are capped with hydrogen and face each other across a gap.", "check_against_measurements": {"summary": "Barriers for holes were compared with 18 photoemission values from three groups, mostly of simple oxides on GaN. A change of insulator within one group's values was 0.63 eV off, against 1.03 eV for predicting no change, but among the metal oxides alone it was hardly better than predicting no change. Barriers for electrons failed the same check (1.6 eV off, no better than no change), and oxynitrides, the interface's own dipole and the other properties are unchecked.", "properties": {"barrier for holes": {"bar": "missed, with an error in a change of 0.63 eV, where 0.5 was allowed and predicting no change gives 1.03", "least_change_taken_as_resolved": "0.65 eV"}}, "failed": {"barrier for electrons": "an error in a change of 1.63 eV, against a bar of 0.50 and 1.60 for predicting no change"}}, "known_limit": "Against 12 measured cases on GaN and SiC, ten of this method's conduction edges were within about 0.8 eV, as often high as low. MgO's was about 3 eV too low, and that of an oxide of Al and Ti 1.5 eV too high. So a change in the barrier for electrons between insulators was no better than predicting none.", "caveats": ["By our own rule, a cell is partly crystallised if its cations' strongest Bragg peak is over half a perfect crystal's. Glassy ones have 0.15 to 0.4 of it, and some lie between.", "The hybrid's gaps of these glasses can miss those of real films by about 2 eV either way. Silica's is 9.9 eV against a measured 8.9 (Afanas'ev and Stesmans, 2000), and MgO's barriers on GaN are 2.3 eV for holes and 0.1 for electrons, against a measured 1.2 and 2.8 (Supardan and colleagues, 2019)."], "quench_ps": 13.8, "partly_crystallised": false, "strongest_bragg_peak_of_the_cations": 0.318, "barriers_ev": {"electrons": 0.609, "holes": 1.825}, "r2scan_gap_at_one_k_point_ev": 1.977, "largest_force_left_ev_angstrom": 0.041, "structure_from_learned_potential": {"lattice_angstrom": [[9.228, 5.328, 0.0], [-9.228, 5.328, 0.0], [0.0, 0.0, 47.806]], "sites_fractional": [["Si", 0.9997, 0.5019, 0.5655], ["Si", 0.1675, 0.8384, 0.5736], ["Si", 0.0031, 0.0121, 0.5717], ["Si", 0.1716, 0.3398, 0.5753], ["Si", 0.3338, 0.668, 0.5766], ["Si", 0.3327, 0.1709, 0.573], ["Si", 0.5041, 0.5099, 0.5746], ["Si", 0.6769, 0.8375, 0.5749], ["Si", 0.4995, 0.0044, 0.5754], ["Si", 0.6625, 0.3371, 0.5727], ["Si", 0.8376, 0.6725, 0.5747], ["Si", 0.8259, 0.1679, 0.5733], ["C", 0.1679, 0.6703, 0.5609], ["C", 0.334, 0.0022, 0.5604], ["C", 0.1694, 0.1746, 0.5595], ["C", 0.3341, 0.5054, 0.5609], ["C", 0.5031, 0.8362, 0.563], ["C", 0.4988, 0.3387, 0.5601], ["C", 0.6728, 0.6713, 0.5603], ["C", 0.8337, 0.0065, 0.5596], ["C", 0.6628, 0.1695, 0.5599], ["C", 0.8334, 0.5041, 0.5603], ["C", 0.0019, 0.8395, 0.5605], ["C", 0.9994, 0.3337, 0.561], ["Si", 0.1681, 0.668, 0.5202], ["Si", 0.3337, 0.0006, 0.5209], ["Si", 0.1678, 0.1686, 0.5205], ["Si", 0.3339, 0.5011, 0.5214], ["Si", 0.5008, 0.8335, 0.522], ["Si", 0.4991, 0.334, 0.5208], ["Si", 0.6676, 0.6677, 0.521], ["Si", 0.8325, 0.0006, 0.5205], ["Si", 0.6649, 0.166, 0.5207], ["Si", 0.8324, 0.5009, 0.5199], ["Si", 0.0001, 0.8347, 0.5208], ["Si", 0.0001, 0.3324, 0.5203], ["C", 0.1667, 0.5, 0.5075], ["C", 0.3333, 0.8333, 0.5075], ["C", 0.1667, 1.0, 0.5075], ["C", 0.3333, 0.3333, 0.5075], ["C", 0.5, 0.6667, 0.5075], ["C", 0.5, 0.1667, 0.5075], ["C", 0.6667, 0.5, 0.5075], ["C", 0.8333, 0.8333, 0.5075], ["C", 0.6667, 1.0, 0.5075], ["C", 0.8333, 0.3333, 0.5075], ["C", 0.0, 0.6667, 0.5075], ["C", 0.0, 0.1667, 0.5075], ["Si", 0.1667, 0.5, 0.4679], ["Si", 0.3333, 0.8333, 0.4679], ["Si", 0.1667, 1.0, 0.4679], ["Si", 0.3333, 0.3333, 0.4679], ["Si", 0.5, 0.6667, 0.4679], ["Si", 0.5, 0.1667, 0.4679], ["Si", 0.6667, 0.5, 0.4679], ["Si", 0.8333, 0.8333, 0.4679], ["Si", 0.6667, 1.0, 0.4679], ["Si", 0.8333, 0.3333, 0.4679], ["Si", 0.0, 0.6667, 0.4679], ["Si", 0.0, 0.1667, 0.4679], ["C", 0.1667, 0.6667, 0.4547], ["C", 0.3333, 0.0, 0.4547], ["C", 0.1667, 0.1667, 0.4547], ["C", 0.3333, 0.5, 0.4547], ["C", 0.5, 0.8333, 0.4547], ["C", 0.5, 0.3333, 0.4547], ["C", 0.6667, 0.6667, 0.4547], ["C", 0.8333, 0.0, 0.4547], ["C", 0.6667, 0.1667, 0.4547], ["C", 0.8333, 0.5, 0.4547], ["C", 0.0, 0.8333, 0.4547], ["C", 0.0, 0.3333, 0.4547], ["Si", 0.1667, 0.6667, 0.4152], ["Si", 0.3333, 0.0, 0.4152], ["Si", 0.1667, 0.1667, 0.4152], ["Si", 0.3333, 0.5, 0.4152], ["Si", 0.5, 0.8333, 0.4152], ["Si", 0.5, 0.3333, 0.4152], ["Si", 0.6667, 0.6667, 0.4152], ["Si", 0.8333, 0.0, 0.4152], ["Si", 0.6667, 0.1667, 0.4152], ["Si", 0.8333, 0.5, 0.4152], ["Si", 0.0, 0.8333, 0.4152], ["Si", 0.0, 0.3333, 0.4152], ["C", 1.0, 0.5, 0.4022], ["C", 0.1667, 0.8333, 0.4022], ["C", 0.0, 0.0, 0.4022], ["C", 0.1667, 0.3333, 0.4022], ["C", 0.3333, 0.6667, 0.4022], ["C", 0.3333, 0.1667, 0.4022], ["C", 0.5, 0.5, 0.4022], ["C", 0.6667, 0.8333, 0.4022], ["C", 0.5, 1.0, 0.4022], ["C", 0.6667, 0.3333, 0.4022], ["C", 0.8333, 0.6667, 0.4022], ["C", 0.8333, 0.1667, 0.4022], ["Si", 1.0, 0.5, 0.3626], ["Si", 0.1667, 0.8333, 0.3626], ["Si", 0.0, 0.0, 0.3626], ["Si", 0.1667, 0.3333, 0.3626], ["Si", 0.3333, 0.6667, 0.3626], ["Si", 0.3333, 0.1667, 0.3626], ["Si", 0.5, 0.5, 0.3626], ["Si", 0.6667, 0.8333, 0.3626], ["Si", 0.5, 1.0, 0.3626], ["Si", 0.6667, 0.3333, 0.3626], ["Si", 0.8333, 0.6667, 0.3626], ["Si", 0.8333, 0.1667, 0.3626], ["C", 0.1667, 0.6667, 0.3494], ["C", 0.3333, 0.0, 0.3494], ["C", 0.1667, 0.1667, 0.3494], ["C", 0.3333, 0.5, 0.3494], ["C", 0.5, 0.8333, 0.3494], ["C", 0.5, 0.3333, 0.3494], ["C", 0.6667, 0.6667, 0.3494], ["C", 0.8333, 0.0, 0.3494], ["C", 0.6667, 0.1667, 0.3494], ["C", 0.8333, 0.5, 0.3494], ["C", 0.0, 0.8333, 0.3494], ["C", 0.0, 0.3333, 0.3494], ["H", 0.1667, 0.6667, 0.327], ["H", 0.3333, 0.0, 0.327], ["H", 0.1667, 0.1667, 0.327], ["H", 0.3333, 0.5, 0.327], ["H", 0.5, 0.8333, 0.327], ["H", 0.5, 0.3333, 0.327], ["H", 0.6667, 0.6667, 0.327], ["H", 0.8333, 0.0, 0.327], ["H", 0.6667, 0.1667, 0.327], ["H", 0.8333, 0.5, 0.327], ["H", 0.0, 0.8333, 0.327], ["H", 0.0, 0.3333, 0.327], ["Si", 0.0047, 0.4995, 0.9992], ["Si", 0.1627, 0.8288, 0.0015], ["Si", 0.0033, 0.9967, 0.0009], ["Si", 0.1661, 0.3311, 0.0006], ["Si", 0.3332, 0.6671, 0.9999], ["Si", 0.3341, 0.1659, 0.008], ["Si", 0.4945, 0.4967, 0.9985], ["Si", 0.6662, 0.8332, 0.9974], ["Si", 0.4994, 0.9982, 0.9979], ["Si", 0.6721, 0.3346, 0.9976], ["Si", 0.8319, 0.6629, 0.9977], ["Si", 0.8327, 0.1657, 0.9996], ["C", 0.1682, 0.6664, 0.014], ["C", 0.3335, 0.9978, 0.0133], ["C", 0.1674, 0.1659, 0.0146], ["C", 0.3312, 0.4991, 0.0129], ["C", 0.5007, 0.8344, 0.0124], ["C", 0.5028, 0.3334, 0.0126], ["C", 0.6644, 0.6642, 0.0115], ["C", 0.8348, 0.9991, 0.0122], ["C", 0.6652, 0.1647, 0.0117], ["C", 0.8351, 0.4993, 0.0122], ["C", 0.9971, 0.8292, 0.0135], ["C", 0.9992, 0.33, 0.0133], ["Si", 0.1665, 0.6661, 0.0529], ["Si", 0.3338, 0.999, 0.0535], ["Si", 0.1661, 0.1667, 0.054], ["Si", 0.3331, 0.5007, 0.0525], ["Si", 0.5007, 0.8338, 0.0521], ["Si", 0.5018, 0.3346, 0.053], ["Si", 0.6663, 0.6666, 0.0515], ["Si", 0.8329, 0.9994, 0.0521], ["Si", 0.6668, 0.1663, 0.0519], ["Si", 0.8337, 0.5, 0.0518], ["Si", 0.9982, 0.8314, 0.0527], ["Si", 0.9995, 0.3329, 0.0526], ["C", 0.1667, 0.5, 0.0657], ["C", 0.3333, 0.8333, 0.0657], ["C", 0.1667, 1.0, 0.0657], ["C", 0.3333, 0.3333, 0.0657], ["C", 0.5, 0.6667, 0.0657], ["C", 0.5, 0.1667, 0.0657], ["C", 0.6667, 0.5, 0.0657], ["C", 0.8333, 0.8333, 0.0657], ["C", 0.6667, 1.0, 0.0657], ["C", 0.8333, 0.3333, 0.0657], ["C", 0.0, 0.6667, 0.0657], ["C", 0.0, 0.1667, 0.0657], ["Si", 0.1667, 0.5, 0.1053], ["Si", 0.3333, 0.8333, 0.1053], ["Si", 0.1667, 1.0, 0.1053], ["Si", 0.3333, 0.3333, 0.1053], ["Si", 0.5, 0.6667, 0.1053], ["Si", 0.5, 0.1667, 0.1053], ["Si", 0.6667, 0.5, 0.1053], ["Si", 0.8333, 0.8333, 0.1053], ["Si", 0.6667, 1.0, 0.1053], ["Si", 0.8333, 0.3333, 0.1053], ["Si", 0.0, 0.6667, 0.1053], ["Si", 0.0, 0.1667, 0.1053], ["C", 0.1667, 0.6667, 0.1185], ["C", 0.3333, 0.0, 0.1185], ["C", 0.1667, 0.1667, 0.1185], ["C", 0.3333, 0.5, 0.1185], ["C", 0.5, 0.8333, 0.1185], ["C", 0.5, 0.3333, 0.1185], ["C", 0.6667, 0.6667, 0.1185], ["C", 0.8333, 0.0, 0.1185], ["C", 0.6667, 0.1667, 0.1185], ["C", 0.8333, 0.5, 0.1185], ["C", 0.0, 0.8333, 0.1185], ["C", 0.0, 0.3333, 0.1185], ["Si", 0.1667, 0.6667, 0.158], ["Si", 0.3333, 0.0, 0.158], ["Si", 0.1667, 0.1667, 0.158], ["Si", 0.3333, 0.5, 0.158], ["Si", 0.5, 0.8333, 0.158], ["Si", 0.5, 0.3333, 0.158], ["Si", 0.6667, 0.6667, 0.158], ["Si", 0.8333, 0.0, 0.158], ["Si", 0.6667, 0.1667, 0.158], ["Si", 0.8333, 0.5, 0.158], ["Si", 0.0, 0.8333, 0.158], ["Si", 0.0, 0.3333, 0.158], ["C", 1.0, 0.5, 0.1711], ["C", 0.1667, 0.8333, 0.1711], ["C", 0.0, 0.0, 0.1711], ["C", 0.1667, 0.3333, 0.1711], ["C", 0.3333, 0.6667, 0.1711], ["C", 0.3333, 0.1667, 0.1711], ["C", 0.5, 0.5, 0.1711], ["C", 0.6667, 0.8333, 0.1711], ["C", 0.5, 1.0, 0.1711], ["C", 0.6667, 0.3333, 0.1711], ["C", 0.8333, 0.6667, 0.1711], ["C", 0.8333, 0.1667, 0.1711], ["Si", 1.0, 0.5, 0.2107], ["Si", 0.1667, 0.8333, 0.2107], ["Si", 0.0, 0.0, 0.2107], ["Si", 0.1667, 0.3333, 0.2107], ["Si", 0.3333, 0.6667, 0.2107], ["Si", 0.3333, 0.1667, 0.2107], ["Si", 0.5, 0.5, 0.2107], ["Si", 0.6667, 0.8333, 0.2107], ["Si", 0.5, 1.0, 0.2107], ["Si", 0.6667, 0.3333, 0.2107], ["Si", 0.8333, 0.6667, 0.2107], ["Si", 0.8333, 0.1667, 0.2107], ["C", 0.1667, 0.6667, 0.2239], ["C", 0.3333, 0.0, 0.2239], ["C", 0.1667, 0.1667, 0.2239], ["C", 0.3333, 0.5, 0.2239], ["C", 0.5, 0.8333, 0.2239], ["C", 0.5, 0.3333, 0.2239], ["C", 0.6667, 0.6667, 0.2239], ["C", 0.8333, 0.0, 0.2239], ["C", 0.6667, 0.1667, 0.2239], ["C", 0.8333, 0.5, 0.2239], ["C", 0.0, 0.8333, 0.2239], ["C", 0.0, 0.3333, 0.2239], ["H", 0.1667, 0.6667, 0.2462], ["H", 0.3333, 0.0, 0.2462], ["H", 0.1667, 0.1667, 0.2462], ["H", 0.3333, 0.5, 0.2462], ["H", 0.5, 0.8333, 0.2462], ["H", 0.5, 0.3333, 0.2462], ["H", 0.6667, 0.6667, 0.2462], ["H", 0.8333, 0.0, 0.2462], ["H", 0.6667, 0.1667, 0.2462], ["H", 0.8333, 0.5, 0.2462], ["H", 0.0, 0.8333, 0.2462], ["H", 0.0, 0.3333, 0.2462], ["Sr", 0.8747, 0.3454, 0.7054], ["O", 0.2567, 0.2975, 0.8563], ["O", 0.6651, 0.0861, 0.6675], ["Sr", 0.6923, 0.9108, 0.702], ["O", 0.8937, 0.9843, 0.8372], ["O", 0.8581, 0.6806, 0.6089], ["O", 0.3095, 0.0536, 0.7073], ["O", 0.1699, 0.8349, 0.9678], ["O", 0.0006, 0.0281, 0.6056], ["O", 0.0979, 0.3448, 0.791], ["Sr", 0.3172, 0.1688, 0.8198], ["Sr", 0.9828, 0.1974, 0.6421], ["O", 0.3272, 0.8852, 0.6646], ["O", 0.4673, 0.6264, 0.684], ["Sr", 0.0434, 0.0845, 0.8753], ["O", 0.5739, 0.6603, 0.8866], ["Hf", 0.2732, 0.3896, 0.7646], ["Hf", 0.2976, 0.0018, 0.6351], ["O", 0.4982, 0.0172, 0.6101], ["O", 0.1713, 0.6247, 0.6969], ["O", 0.3516, 0.6001, 0.7756], ["O", 0.6152, 0.2848, 0.7117], ["Hf", 0.7522, 0.0312, 0.8248], ["O", 0.8337, 0.1655, 0.9643], ["Sr", 0.6148, 0.556, 0.7144], ["Sr", 0.4167, 0.1738, 0.7513], ["O", 0.2953, 0.7208, 0.8565], ["O", 0.6471, 0.2154, 0.9032], ["O", 0.5596, 0.336, 0.8518], ["Sr", 0.4558, 0.2185, 0.9358], ["O", 0.6821, 0.7574, 0.7448], ["O", 0.3838, 0.019, 0.8571], ["Hf", 0.9468, 0.2127, 0.7599], ["O", 0.7636, 0.2246, 0.8362], ["O", 0.0674, 0.6304, 0.8179], ["Sr", 0.0973, 0.0814, 0.7032], ["O", 0.1778, 0.3353, 0.6752], ["O", 0.9015, 0.9844, 0.9172], ["Sr", 0.1752, 0.4712, 0.8349], ["O", 0.7952, 0.0467, 0.7831], ["Hf", 0.988, 0.1503, 0.9439], ["O", 0.1338, 0.6879, 0.914], ["Sr", 0.3746, 0.3632, 0.6395], ["O", 0.6643, 0.8409, 0.9638], ["Sr", 0.8774, 0.4076, 0.9291], ["Sr", 0.0114, 0.8365, 0.9319], ["Hf", 0.9889, 0.7561, 0.8269], ["O", 0.4934, 0.1156, 0.7944], ["O", 0.4241, 0.8104, 0.9063], ["Sr", 0.2723, 0.4827, 0.9301], ["O", 0.4219, 0.3882, 0.9086], ["O", 0.5624, 0.8457, 0.8198], ["Hf", 0.9056, 0.8619, 0.631], ["O", 0.0242, 0.499, 0.9663], ["O", 0.8358, 0.6667, 0.9637], ["Sr", 0.5235, 0.8128, 0.6408], ["O", 0.4862, 0.9411, 0.7158], ["O", 0.172, 0.836, 0.6079], ["O", 0.8085, 0.1714, 0.6073], ["O", 0.8215, 0.9032, 0.6629], ["Hf", 0.2297, 0.8318, 0.7141], ["Hf", 0.5062, 0.1016, 0.6903], ["Hf", 0.2692, 0.4959, 0.7013], ["O", 0.8861, 0.1276, 0.7211], ["Sr", 0.5766, 0.6307, 0.7978], ["O", 0.6415, 0.9887, 0.8672], ["O", 0.1247, 0.4078, 0.7352], ["O", 0.4833, 0.188, 0.6527], ["O", 0.1078, 0.9686, 0.6515], ["O", 0.877, 0.371, 0.6525], ["Hf", 0.3048, 0.8149, 0.9405], ["O", 0.8154, 0.6593, 0.803], ["Hf", 0.5007, 0.7674, 0.8636], ["O", 0.4728, 0.4755, 0.9652], ["Hf", 0.4584, 0.4374, 0.8689], ["O", 0.3226, 0.1626, 0.6069], ["O", 0.7105, 0.8448, 0.6084], ["Sr", 0.3337, 0.868, 0.8091], ["O", 0.5119, 0.5285, 0.6076], ["Sr", 0.6599, 0.9963, 0.9231], ["O", 0.0424, 0.8224, 0.7218], ["O", 0.0581, 0.8319, 0.8681], ["Hf", 0.241, 0.8416, 0.8816], ["Hf", 0.5957, 0.1667, 0.864], ["O", 0.4794, 0.9914, 0.9634], ["O", 0.0369, 0.2909, 0.9134], ["Sr", 0.0977, 0.5724, 0.7679], ["Sr", 0.6386, 0.6466, 0.9349], ["O", 0.4288, 0.3657, 0.7841], ["O", 0.2713, 0.8213, 0.7541], ["O", 0.1609, 0.3078, 0.9667], ["O", 0.1222, 0.1573, 0.7563], ["Sr", 0.7158, 0.3541, 0.7995], ["O", 0.8617, 0.3452, 0.7601], ["O", 0.0301, 0.0107, 0.9673], ["O", 0.1247, 0.9201, 0.8053], ["O", 0.6674, 0.3484, 0.6063], ["Sr", 0.9398, 0.8782, 0.7643], ["Sr", 0.1183, 0.6233, 0.6427], ["O", 0.3176, 0.6686, 0.6102], ["O", 0.2853, 0.9731, 0.9162], ["O", 0.3333, 0.6749, 0.9655], ["O", 0.3716, 0.4116, 0.7262], ["Sr", 0.5302, 0.8637, 0.7605], ["Hf", 0.6913, 0.2261, 0.6344], ["O", 0.1666, 0.3394, 0.609], ["O", 0.6713, 0.3339, 0.964], ["O", 0.438, 0.5749, 0.8411]]}, "structure_after_r2scan": {"lattice_angstrom": [[9.228, 5.328, 0.0], [-9.228, 5.328, 0.0], [0.0, 0.0, 47.806]], "sites_fractional": [["Si", 0.9985, 0.4996, 0.5653], ["Si", 0.166, 0.8351, 0.5727], ["Si", 0.0019, 0.0089, 0.5718], ["Si", 0.1701, 0.3368, 0.5752], ["Si", 0.3301, 0.6637, 0.5757], ["Si", 0.3312, 0.1675, 0.5731], ["Si", 0.5018, 0.5076, 0.5748], ["Si", 0.676, 0.8349, 0.5748], ["Si", 0.4984, 0.0014, 0.5748], ["Si", 0.6613, 0.3341, 0.573], ["Si", 0.8358, 0.6687, 0.5743], ["Si", 0.8244, 0.1652, 0.5731], ["C", 0.1662, 0.6677, 0.56], ["C", 0.3332, 0.0002, 0.5601], ["C", 0.1681, 0.1716, 0.5596], ["C", 0.3325, 0.5023, 0.5606], ["C", 0.5018, 0.8333, 0.563], ["C", 0.4977, 0.3366, 0.5605], ["C", 0.6708, 0.6684, 0.5603], ["C", 0.833, 0.0041, 0.5596], ["C", 0.662, 0.1675, 0.5598], ["C", 0.8317, 0.5009, 0.5602], ["C", 0.0002, 0.8369, 0.5604], ["C", 0.9982, 0.3317, 0.561], ["Si", 0.1675, 0.6672, 0.5199], ["Si", 0.3336, 0.0005, 0.5208], ["Si", 0.1677, 0.1682, 0.5206], ["Si", 0.3337, 0.5003, 0.5214], ["Si", 0.5008, 0.8329, 0.522], ["Si", 0.4989, 0.3336, 0.5211], ["Si", 0.6674, 0.6673, 0.5211], ["Si", 0.8324, 0.0002, 0.5206], ["Si", 0.6646, 0.1657, 0.5207], ["Si", 0.8321, 0.5003, 0.5199], ["Si", 0.9997, 0.8344, 0.5208], ["Si", 1.0, 0.3322, 0.5202], ["C", 0.1667, 0.5, 0.5075], ["C", 0.3333, 0.8333, 0.5075], ["C", 0.1667, 1.0, 0.5075], ["C", 0.3333, 0.3333, 0.5075], ["C", 0.5, 0.6667, 0.5075], ["C", 0.5, 0.1667, 0.5075], ["C", 0.6667, 0.5, 0.5075], ["C", 0.8333, 0.8333, 0.5075], ["C", 0.6667, 1.0, 0.5075], ["C", 0.8333, 0.3333, 0.5075], ["C", 0.0, 0.6667, 0.5075], ["C", 0.0, 0.1667, 0.5075], ["Si", 0.1667, 0.5, 0.4679], ["Si", 0.3333, 0.8333, 0.4679], ["Si", 0.1667, 1.0, 0.4679], ["Si", 0.3333, 0.3333, 0.4679], ["Si", 0.5, 0.6667, 0.4679], ["Si", 0.5, 0.1667, 0.4679], ["Si", 0.6667, 0.5, 0.4679], ["Si", 0.8333, 0.8333, 0.4679], ["Si", 0.6667, 1.0, 0.4679], ["Si", 0.8333, 0.3333, 0.4679], ["Si", 0.0, 0.6667, 0.4679], ["Si", 0.0, 0.1667, 0.4679], ["C", 0.1667, 0.6667, 0.4547], ["C", 0.3333, 0.0, 0.4547], ["C", 0.1667, 0.1667, 0.4547], ["C", 0.3333, 0.5, 0.4547], ["C", 0.5, 0.8333, 0.4547], ["C", 0.5, 0.3333, 0.4547], ["C", 0.6667, 0.6667, 0.4547], ["C", 0.8333, 0.0, 0.4547], ["C", 0.6667, 0.1667, 0.4547], ["C", 0.8333, 0.5, 0.4547], ["C", 0.0, 0.8333, 0.4547], ["C", 0.0, 0.3333, 0.4547], ["Si", 0.1667, 0.6667, 0.4152], ["Si", 0.3333, 0.0, 0.4152], ["Si", 0.1667, 0.1667, 0.4152], ["Si", 0.3333, 0.5, 0.4152], ["Si", 0.5, 0.8333, 0.4152], ["Si", 0.5, 0.3333, 0.4152], ["Si", 0.6667, 0.6667, 0.4152], ["Si", 0.8333, 0.0, 0.4152], ["Si", 0.6667, 0.1667, 0.4152], ["Si", 0.8333, 0.5, 0.4152], ["Si", 0.0, 0.8333, 0.4152], ["Si", 0.0, 0.3333, 0.4152], ["C", 1.0, 0.5, 0.4022], ["C", 0.1667, 0.8333, 0.4022], ["C", 0.0, 0.0, 0.4022], ["C", 0.1667, 0.3333, 0.4022], ["C", 0.3333, 0.6667, 0.4022], ["C", 0.3333, 0.1667, 0.4022], ["C", 0.5, 0.5, 0.4022], ["C", 0.6667, 0.8333, 0.4022], ["C", 0.5, 1.0, 0.4022], ["C", 0.6667, 0.3333, 0.4022], ["C", 0.8333, 0.6667, 0.4022], ["C", 0.8333, 0.1667, 0.4022], ["Si", 1.0, 0.5, 0.3626], ["Si", 0.1667, 0.8333, 0.3626], ["Si", 0.0, 0.0, 0.3626], ["Si", 0.1667, 0.3333, 0.3626], ["Si", 0.3333, 0.6667, 0.3626], ["Si", 0.3333, 0.1667, 0.3626], ["Si", 0.5, 0.5, 0.3626], ["Si", 0.6667, 0.8333, 0.3626], ["Si", 0.5, 1.0, 0.3626], ["Si", 0.6667, 0.3333, 0.3626], ["Si", 0.8333, 0.6667, 0.3626], ["Si", 0.8333, 0.1667, 0.3626], ["C", 0.1667, 0.6667, 0.3494], ["C", 0.3333, 0.0, 0.3494], ["C", 0.1667, 0.1667, 0.3494], ["C", 0.3333, 0.5, 0.3494], ["C", 0.5, 0.8333, 0.3494], ["C", 0.5, 0.3333, 0.3494], ["C", 0.6667, 0.6667, 0.3494], ["C", 0.8333, 0.0, 0.3494], ["C", 0.6667, 0.1667, 0.3494], ["C", 0.8333, 0.5, 0.3494], ["C", 0.0, 0.8333, 0.3494], ["C", 0.0, 0.3333, 0.3494], ["H", 0.1667, 0.6667, 0.327], ["H", 0.3333, 0.0, 0.327], ["H", 0.1667, 0.1667, 0.327], ["H", 0.3333, 0.5, 0.327], ["H", 0.5, 0.8333, 0.327], ["H", 0.5, 0.3333, 0.327], ["H", 0.6667, 0.6667, 0.327], ["H", 0.8333, 0.0, 0.327], ["H", 0.6667, 0.1667, 0.327], ["H", 0.8333, 0.5, 0.327], ["H", 0.0, 0.8333, 0.327], ["H", 0.0, 0.3333, 0.327], ["Si", 0.0043, 0.4991, 0.9993], ["Si", 0.1636, 0.8281, 0.0015], ["Si", 0.0044, 0.9961, 0.001], ["Si", 0.1662, 0.3307, 0.0006], ["Si", 0.3331, 0.6645, 0.0001], ["Si", 0.3336, 0.1655, 0.0086], ["Si", 0.4951, 0.496, 0.9981], ["Si", 0.6665, 0.833, 0.9982], ["Si", 0.4989, 0.9958, 0.9979], ["Si", 0.6723, 0.3333, 0.9974], ["Si", 0.8337, 0.6625, 0.9982], ["Si", 0.8335, 0.1649, 0.9995], ["C", 0.1686, 0.6656, 0.014], ["C", 0.3339, 0.9977, 0.0131], ["C", 0.1672, 0.1654, 0.0147], ["C", 0.332, 0.4975, 0.0129], ["C", 0.5002, 0.8326, 0.0126], ["C", 0.503, 0.3328, 0.0122], ["C", 0.6652, 0.6636, 0.0114], ["C", 0.8358, 0.9988, 0.0123], ["C", 0.6654, 0.1633, 0.0115], ["C", 0.8348, 0.498, 0.0124], ["C", 0.9983, 0.8289, 0.0136], ["C", 0.9994, 0.3297, 0.0132], ["Si", 0.1664, 0.6658, 0.0527], ["Si", 0.3338, 0.9989, 0.0535], ["Si", 0.1659, 0.1666, 0.054], ["Si", 0.3331, 0.5003, 0.0524], ["Si", 0.5005, 0.8335, 0.052], ["Si", 0.5016, 0.3344, 0.053], ["Si", 0.6661, 0.6663, 0.0515], ["Si", 0.8333, 0.9994, 0.0521], ["Si", 0.6669, 0.1659, 0.0517], ["Si", 0.8337, 0.4995, 0.0518], ["Si", 0.9984, 0.8313, 0.0527], ["Si", 0.9996, 0.3329, 0.0524], ["C", 0.1667, 0.5, 0.0657], ["C", 0.3333, 0.8333, 0.0657], ["C", 0.1667, 1.0, 0.0657], ["C", 0.3333, 0.3333, 0.0657], ["C", 0.5, 0.6667, 0.0657], ["C", 0.5, 0.1667, 0.0657], ["C", 0.6667, 0.5, 0.0657], ["C", 0.8333, 0.8333, 0.0657], ["C", 0.6667, 1.0, 0.0657], ["C", 0.8333, 0.3333, 0.0657], ["C", 0.0, 0.6667, 0.0657], ["C", 0.0, 0.1667, 0.0657], ["Si", 0.1667, 0.5, 0.1053], ["Si", 0.3333, 0.8333, 0.1053], ["Si", 0.1667, 1.0, 0.1053], ["Si", 0.3333, 0.3333, 0.1053], ["Si", 0.5, 0.6667, 0.1053], ["Si", 0.5, 0.1667, 0.1053], ["Si", 0.6667, 0.5, 0.1053], ["Si", 0.8333, 0.8333, 0.1053], ["Si", 0.6667, 1.0, 0.1053], ["Si", 0.8333, 0.3333, 0.1053], ["Si", 0.0, 0.6667, 0.1053], ["Si", 0.0, 0.1667, 0.1053], ["C", 0.1667, 0.6667, 0.1185], ["C", 0.3333, 0.0, 0.1185], ["C", 0.1667, 0.1667, 0.1185], ["C", 0.3333, 0.5, 0.1185], ["C", 0.5, 0.8333, 0.1185], ["C", 0.5, 0.3333, 0.1185], ["C", 0.6667, 0.6667, 0.1185], ["C", 0.8333, 0.0, 0.1185], ["C", 0.6667, 0.1667, 0.1185], ["C", 0.8333, 0.5, 0.1185], ["C", 0.0, 0.8333, 0.1185], ["C", 0.0, 0.3333, 0.1185], ["Si", 0.1667, 0.6667, 0.158], ["Si", 0.3333, 0.0, 0.158], ["Si", 0.1667, 0.1667, 0.158], ["Si", 0.3333, 0.5, 0.158], ["Si", 0.5, 0.8333, 0.158], ["Si", 0.5, 0.3333, 0.158], ["Si", 0.6667, 0.6667, 0.158], ["Si", 0.8333, 0.0, 0.158], ["Si", 0.6667, 0.1667, 0.158], ["Si", 0.8333, 0.5, 0.158], ["Si", 0.0, 0.8333, 0.158], ["Si", 0.0, 0.3333, 0.158], ["C", 1.0, 0.5, 0.1711], ["C", 0.1667, 0.8333, 0.1711], ["C", 0.0, 0.0, 0.1711], ["C", 0.1667, 0.3333, 0.1711], ["C", 0.3333, 0.6667, 0.1711], ["C", 0.3333, 0.1667, 0.1711], ["C", 0.5, 0.5, 0.1711], ["C", 0.6667, 0.8333, 0.1711], ["C", 0.5, 1.0, 0.1711], ["C", 0.6667, 0.3333, 0.1711], ["C", 0.8333, 0.6667, 0.1711], ["C", 0.8333, 0.1667, 0.1711], ["Si", 1.0, 0.5, 0.2107], ["Si", 0.1667, 0.8333, 0.2107], ["Si", 0.0, 0.0, 0.2107], ["Si", 0.1667, 0.3333, 0.2107], ["Si", 0.3333, 0.6667, 0.2107], ["Si", 0.3333, 0.1667, 0.2107], ["Si", 0.5, 0.5, 0.2107], ["Si", 0.6667, 0.8333, 0.2107], ["Si", 0.5, 1.0, 0.2107], ["Si", 0.6667, 0.3333, 0.2107], ["Si", 0.8333, 0.6667, 0.2107], ["Si", 0.8333, 0.1667, 0.2107], ["C", 0.1667, 0.6667, 0.2239], ["C", 0.3333, 0.0, 0.2239], ["C", 0.1667, 0.1667, 0.2239], ["C", 0.3333, 0.5, 0.2239], ["C", 0.5, 0.8333, 0.2239], ["C", 0.5, 0.3333, 0.2239], ["C", 0.6667, 0.6667, 0.2239], ["C", 0.8333, 0.0, 0.2239], ["C", 0.6667, 0.1667, 0.2239], ["C", 0.8333, 0.5, 0.2239], ["C", 0.0, 0.8333, 0.2239], ["C", 0.0, 0.3333, 0.2239], ["H", 0.1667, 0.6667, 0.2462], ["H", 0.3333, 0.0, 0.2462], ["H", 0.1667, 0.1667, 0.2462], ["H", 0.3333, 0.5, 0.2462], ["H", 0.5, 0.8333, 0.2462], ["H", 0.5, 0.3333, 0.2462], ["H", 0.6667, 0.6667, 0.2462], ["H", 0.8333, 0.0, 0.2462], ["H", 0.6667, 0.1667, 0.2462], ["H", 0.8333, 0.5, 0.2462], ["H", 0.0, 0.8333, 0.2462], ["H", 0.0, 0.3333, 0.2462], ["Sr", 0.8554, 0.309, 0.7049], ["O", 0.2405, 0.2757, 0.8522], ["O", 0.6617, 0.0751, 0.668], ["Sr", 0.6782, 0.8838, 0.7007], ["O", 0.8787, 0.945, 0.838], ["O", 0.8553, 0.6717, 0.6086], ["O", 0.2915, 0.0202, 0.7062], ["O", 0.1724, 0.8339, 0.9678], ["O", 0.001, 0.0219, 0.6059], ["O", 0.0782, 0.315, 0.7903], ["Sr", 0.304, 0.141, 0.8186], ["Sr", 0.9789, 0.1903, 0.6412], ["O", 0.3296, 0.8709, 0.6623], ["O", 0.4561, 0.5898, 0.6809], ["Sr", 0.0337, 0.0772, 0.8755], ["O", 0.5213, 0.6063, 0.8926], ["Hf", 0.2578, 0.3679, 0.7646], ["Hf", 0.2978, 0.9902, 0.6338], ["O", 0.4958, 0.0114, 0.6096], ["O", 0.1701, 0.603, 0.694], ["O", 0.3287, 0.5716, 0.7803], ["O", 0.5955, 0.2566, 0.7123], ["Hf", 0.7394, 0.9969, 0.8254], ["O", 0.8365, 0.1639, 0.9641], ["Sr", 0.6057, 0.5267, 0.7135], ["Sr", 0.3828, 0.1462, 0.7499], ["O", 0.2878, 0.6932, 0.8581], ["O", 0.6429, 0.1988, 0.9027], ["O", 0.5404, 0.3033, 0.8522], ["Sr", 0.4554, 0.1986, 0.9355], ["O", 0.6662, 0.7318, 0.7434], ["O", 0.3765, 0.9902, 0.8558], ["Hf", 0.9333, 0.1806, 0.7598], ["O", 0.7413, 0.1889, 0.8346], ["O", 0.0621, 0.6179, 0.818], ["Sr", 0.0711, 0.0342, 0.6989], ["O", 0.1688, 0.3032, 0.6756], ["O", 0.8952, 0.9752, 0.918], ["Sr", 0.1838, 0.4608, 0.831], ["O", 0.7841, 0.016, 0.7835], ["Hf", 0.9906, 0.1483, 0.9439], ["O", 0.1267, 0.6731, 0.9146], ["Sr", 0.3735, 0.356, 0.6396], ["O", 0.6653, 0.8425, 0.9646], ["Sr", 0.8801, 0.4042, 0.9292], ["Sr", 0.0163, 0.836, 0.9325], ["Hf", 0.9776, 0.7397, 0.826], ["O", 0.4706, 0.0812, 0.7907], ["O", 0.4202, 0.7949, 0.9073], ["Sr", 0.2848, 0.4747, 0.929], ["O", 0.3631, 0.3147, 0.9066], ["O", 0.549, 0.8193, 0.8203], ["Hf", 0.9032, 0.853, 0.6303], ["O", 0.0229, 0.5008, 0.9664], ["O", 0.8411, 0.6675, 0.9642], ["Sr", 0.509, 0.7846, 0.6392], ["O", 0.4717, 0.9106, 0.7145], ["O", 0.1705, 0.8277, 0.6067], ["O", 0.8046, 0.1649, 0.6071], ["O", 0.832, 0.8984, 0.6638], ["Hf", 0.2189, 0.8006, 0.7133], ["Hf", 0.4922, 0.0754, 0.6899], ["Hf", 0.2593, 0.4685, 0.7004], ["O", 0.8724, 0.0942, 0.7211], ["Sr", 0.5655, 0.6044, 0.7978], ["O", 0.6353, 0.961, 0.8683], ["O", 0.1151, 0.3882, 0.7346], ["O", 0.4777, 0.175, 0.6532], ["O", 0.1032, 0.9433, 0.6506], ["O", 0.8697, 0.3593, 0.6524], ["Hf", 0.2992, 0.7999, 0.9408], ["O", 0.8096, 0.6423, 0.8007], ["Hf", 0.4887, 0.7389, 0.866], ["O", 0.4777, 0.4785, 0.9645], ["Hf", 0.4331, 0.3981, 0.8696], ["O", 0.3205, 0.1555, 0.607], ["O", 0.7106, 0.8409, 0.6084], ["Sr", 0.3191, 0.8371, 0.8086], ["O", 0.5066, 0.5278, 0.6078], ["Sr", 0.6564, 0.9904, 0.9243], ["O", 0.0258, 0.7831, 0.7202], ["O", 0.0502, 0.8106, 0.8673], ["Hf", 0.231, 0.82, 0.8815], ["Hf", 0.5851, 0.1397, 0.8639], ["O", 0.4762, 0.9847, 0.9634], ["O", 0.0355, 0.2837, 0.9129], ["Sr", 0.0728, 0.5426, 0.7681], ["Sr", 0.6526, 0.6586, 0.9367], ["O", 0.4137, 0.3418, 0.784], ["O", 0.2551, 0.7839, 0.7529], ["O", 0.1604, 0.3066, 0.9668], ["O", 0.1148, 0.1354, 0.7557], ["Sr", 0.6895, 0.3084, 0.7965], ["O", 0.8452, 0.3104, 0.7586], ["O", 0.0339, 0.0106, 0.9674], ["O", 0.1137, 0.898, 0.8038], ["O", 0.6652, 0.3415, 0.6067], ["Sr", 0.9248, 0.849, 0.7628], ["Sr", 0.1072, 0.6131, 0.642], ["O", 0.307, 0.6588, 0.6092], ["O", 0.2827, 0.9571, 0.9151], ["O", 0.3335, 0.6668, 0.9657], ["O", 0.3664, 0.4004, 0.7273], ["Sr", 0.518, 0.8418, 0.7602], ["Hf", 0.6834, 0.2133, 0.6344], ["O", 0.1642, 0.3351, 0.6088], ["O", 0.6712, 0.3319, 0.9637], ["O", 0.4451, 0.5561, 0.8426]]}, "definitions": "The barrier for holes is the channel's valence edge less the insulator's, and that for electrons is the insulator's conduction edge less the channel's. By our own rule, the glass's valence edge passes over one filled level for every 20 anions, which in oxides usually puts it 0.2 to 0.7 eV under the highest, and with nitrogen can put it further. Its conduction edge passes over up to as many empty levels that are spread over fewer than ten atoms.", "run_times": ["r²SCAN and HSE06 on the channel's crystal (8 atoms): 8 s on 16 vCPUs (Intel Xeon).", "melt, quench and vibrations of the glass with PET-MAD, 6 runs (101 atoms): 1,459 to 1,551 s each on 4 vCPUs (AMD EPYC).", "r²SCAN relaxation of the glass in the DFT code, 6 runs (101 atoms): 190 to 636 s each on 16 vCPUs (AMD EPYC, Intel Xeon).", "levels of the glass in the DFT code, once with HSE06 and twice with dielectric-dependent PBE0, 6 runs (101 atoms): 449 to 887 s each on 16 vCPUs (AMD EPYC, Intel Xeon).", "melt and quench of the insulator on the channel with PET-MAD, 10 runs (276 atoms): 640 to 2,003 s each on 16 vCPUs (AMD EPYC, Intel Xeon).", "r²SCAN relaxation of the stack in the DFT code, 10 runs (372 atoms): 292 to 755 s each on 16 vCPUs (AMD EPYC, Intel Xeon)."]}